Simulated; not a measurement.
{"step": "Al(N(CH3)2)2(EtCp)* → Al(N(CH3)2)(EtCp)* + N(CH3)2*", "abbreviations": {"EtCp": "ethylcyclopentadienyl, C7H9"}, "face": "CoAl(110)", "about": "Part of a network of reactions for the thermal atomic layer deposition of CoAl on itself. The slab was cut from the crystal at rev-vdW-DF2's lattice (a = 2.839 Å), and is 6.2 Å thick, with its lowest 50% of atoms held and Al and Co outermost. It's the face that NiAl and RhAl have lowest in rev-vdW-DF2, and its surface energy is 5% above that of CoAl's own lowest, (210), at the middle of the film's range of chemical potentials. In rev-vdW-DF2's tests of this slab with Cl, CO and an adatom, a finer k-mesh than the energies' moved an energy of adsorption by up to 0.02 eV (0.8%), a wider cell (where the site was the same) by 0.006 eV (0.3%), and more held layers by 0.04 eV (1.9%), where the percentages are of those energies' mean size. The clean slab has no moment in rev-vdW-DF2, but r²SCAN+rVV10 has a magnetic state that is 41 meV an atom lower, which isn't used.", "method": "Plane-wave PAW DFT in our DFT code. rev-vdW-DF2 made the structures and vibrations, from starts that learned potentials proposed, and r²SCAN+rVV10, optB88-vdW and RPBE are single points on those structures. optB88-vdW is close kin to rev-vdW-DF2, so their agreement shows little, and RPBE has no dispersion, so it binds large fragments too weakly. A star marks what is adsorbed. Each fragment is alone in its cell on a clean face, where a film that grows is crowded and rough. Energies are electronic, with no zero-point energy unless they say so. The slab is Al56Co56, with its lowest 56 atoms held, in a cell of 1.60 nm² by 25 Å, with a dipole correction. Its k-mesh is 2×2 shifted for structures and 2×2 shifted for energies, which are extrapolated from a Gaussian smearing of 0.2 eV. Each energy had a search for lower electronic states. rev-vdW-DF2's also tested for a magnet, and the other methods have spin only where it found one. Wavenumbers are with the slab held still, so by the reduced mass the stretch of a bond to one of its atoms is too low, by up to about half where that atom is much the lighter. Reactants and products are each at their lowest found, and apart, from runs that aren't among those timed here. Free molecules and solids were relaxed in rev-vdW-DF2 too, in cells and meshes of their own, and each method has one cutoff for them and the slab. Atoms count as bonded within 1.22 times the sum of their covalent radii plus 0.1 Å, and hollows of different stacking aren't told apart.", "search": "The learned potential PET-MAD began 18 scans and 40 guesses with the bonds half made, and refined the lowest, which it also tried at 24 other places. Another learned potential climbed from 32 copies of the lowest tops. DFT tried 3 of the lowest paths, and a lower one may exist. Moves between sites and conformers are taken to be faster than the step. One calculator jumped between all these structures, which is the likely cause of any warning on its trajectory's energy.", "known_errors": ["Against 15 barriers of small molecules on Ru, Rh, Ir and NiAl, derived from measurements (three are those of functionals that match molecular beams, one of them RPBE), the mean absolute error was 0.41 eV (46% of the mean size) in rev-vdW-DF2, 0.50 (55%) in r²SCAN+rVV10, 0.35 (39%) in optB88-vdW and 0.16 (18%) in RPBE. On average rev-vdW-DF2 put the 7 from the gas 0.56 eV (77%) too low, the 5 splittings on the surface 0.29 eV (31%) too low and the 3 recombinations 0.28 eV (22%) too high. In rev-vdW-DF2, 29 differences between them of over 0.2 eV (0.87 on average) were 58% off, and 86% had the right sign. So rev-vdW-DF2 missed our pass mark (0.2 eV and 25%, with differences under 50% off and 85% right in sign). RPBE met it. Trends between faces are barely tested. No measured case had a halogen, a precursor or a large ligand, or was on Mo or a silicide.", "In all 26 whole reactions that were checked against tabulated enthalpies (of metal halides, carbonyls and RuO₄), all four methods put the way from the gaseous precursor to the film too far uphill, by a mean 1.6 to 1.9 eV a molecule (47% to 57% of the mean size). Their spread doesn't show this error, and how it's shared among the steps is unknown.", "A random 162 steps were searched again on PET-MAD alone, about three times as hard and from another seed. In rev-vdW-DF2 its top was over 0.1 eV lower (about 14% of a typical barrier) in 24, and that much higher in 11. Only 10 of the lower ones were converged saddles that lead to the products, and those were at most 0.5 eV lower.", "As a test of the program alone, VASP made r²SCAN+rVV10 single points on the same structures for 1099 steps of smaller fragments without spin. Its barriers differed from our DFT code's by a mean 0.004 eV (0.6% of their mean size), and by at most 0.03."], "outcome": "The top is a saddle that was converged on DFT's forces, with a negative curvature along its mode. DFT relaxations from its two sides gave the structures before and after it. Those could stop at 0.05 eV/Å, so either may be a shelf and no true minimum.", "top_above_the_reactants_eV": {"r²SCAN+rVV10": 0.97, "optB88-vdW": 0.99, "RPBE": 1.22}, "top_above_the_free_molecule_eV": {"rev-vdW-DF2": -2.46, "r²SCAN+rVV10": -2.93, "optB88-vdW": -2.22, "RPBE": 0.57, "range": "3.50 eV, 171% of their mean size (0.71 eV without RPBE)", "signs": "differ, but only by RPBE's"}, "reaction_energy_eV": {"rev-vdW-DF2": -0.13, "r²SCAN+rVV10": -0.18, "optB88-vdW": -0.06, "RPBE": -0.39, "range": "0.33 eV, 174% of their mean size (0.12 eV without RPBE)", "signs": "agree"}, "rates": {"about": "By transition-state theory, at kT/h over the highest in free energy of the top and the two sides, with no tunnelling, diffusion or count of equivalent paths. Where two fragments meet, a constant is per site, and is to be multiplied by both coverages. The adsorbate's atoms vibrate harmonically on a rigid slab, with imaginary modes and those under 50 cm⁻¹ raised to that, which understates the entropy of what is loosely bound.", "°C": [200, 300, 400], "forward": {"rev-vdW-DF2_zero_point_change_to_the_top_eV": -0.03, "rev-vdW-DF2_prefactor_over_the_top_at_300_°C_per_s": "1.7e+12", "log10_rate_constant_per_s": {"rev-vdW-DF2": [2.5, 4.2, 5.4], "r²SCAN+rVV10": [2.2, 4.0, 5.2], "optB88-vdW": [2.0, 3.8, 5.1], "RPBE": [-0.4, 1.8, 3.4], "range": [2.9, 2.4, 2.0], "range_without_RPBE": [0.5, 0.4, 0.3]}}, "backward": {"rev-vdW-DF2_zero_point_change_to_the_top_eV": 0.02, "rev-vdW-DF2_prefactor_over_the_top_at_300_°C_per_s": "2.2e+11", "log10_rate_constant_per_s": {"rev-vdW-DF2": [-0.3, 1.7, 3.2], "r²SCAN+rVV10": [-1.1, 1.0, 2.5], "optB88-vdW": [0.0, 2.0, 3.3], "RPBE": [-6.0, -3.0, -0.8], "range": [6.0, 5.0, 4.1], "range_without_RPBE": [1.1, 1.0, 0.8]}}, "from_the_gas": {"about": "Of an ideal gas that is trapped at every collision, and then either leaves or takes this step, on 15 sites a nm².", "collisions_per_site_and_s_at_10_Pa": [5600.0, 5100.0, 4700.0], "log10_chance_per_collision": {"rev-vdW-DF2": [0.0, 0.0, 0.0], "r²SCAN+rVV10": [0.0, 0.0, 0.0], "optB88-vdW": [0.0, 0.0, 0.0], "RPBE": [-15.3, -14.2, -13.5], "range": [15.3, 14.2, 13.5], "range_without_RPBE": [0.0, 0.0, 0.0]}}}, "in_rev-vdW-DF2": {"apart": {"Al(N(CH3)2)2(EtCp)*": "Al to 1 Al and 2 Co; C to 1 Al and 1 Co (×2); C to 1 Co (×2); C to 1 Al; N to 1 Co", "Al(N(CH3)2)(EtCp)*": "Al to 2 Al and 2 Co; C to 1 Al and 1 Co (×2); C to 1 Co (×2); C to 1 Al", "N(CH3)2*": "N to 1 Al and 1 Co; H to 1 Co"}, "along_the_path": {"before": {"eV_against_the_top_on_the_structures_mesh": -0.92, "parting_Al1–N31_Å": 1.88, "bonded": "Al to 1 Al and 2 Co; C to 1 Al and 1 Co (×2); C to 1 Co (×2); C to 1 Al; N to 1 Co (×2)"}, "top": {"eV_against_the_top_on_the_structures_mesh": 0.0, "parting_Al1–N31_Å": 2.53, "bonded": "Al to 1 Al and 2 Co; C to 1 Al and 1 Co (×2); C to 1 Co (×2); N to 1 Al and 1 Co"}, "after": {"eV_against_the_top_on_the_structures_mesh": -0.59, "parting_Al1–N31_Å": 3.52, "bonded": "Al to 1 Al and 1 Co; C to 1 Al and 1 Co (×3); C to 1 Al; C to 1 Co; N to 1 Al and 1 Co; H to 1 Co"}}, "at_the_top": {"bonds_to_the_slab_Å": {"Al1–Co(s)": [2.32, 2.44], "Al1–Al(s)": [2.54], "C9–Co(s)": [2.13], "C9–Al(s)": [2.51], "C10–Co(s)": [2.05], "C10–Al(s)": [2.52], "C12–Co(s)": [2.08], "C16–Co(s)": [2.08], "N31–Al(s)": [2.08], "N31–Co(s)": [2.22]}, "own_bonds_Å": {"C2–C6": 1.53, "C6–C9": 1.53, "C9–C10": 1.51, "C10–C12": 1.45, "Al1–C14": 2.07, "C12–C14": 1.53, "C9–C16": 1.45, "C14–C16": 1.54, "Al1–N22": 1.88, "C18–N22": 1.47, "N22–C23": 1.48, "C27–N31": 1.48, "N31–C32": 1.48}, "bader_charge_e": -0.92, "bader_charges_e": {"Al1": 1.97, "C2": 0.02, "C6": 0.04, "C9": -0.22, "C10": -0.25, "C12": -0.19, "C14": -0.65, "C16": -0.19, "C18": 0.3, "N22": -1.3, "C23": 0.31, "C27": 0.27, "N31": -1.29, "C32": 0.29}, "work_function_eV": {"clean": 5.01, "with_it": 3.71}, "d_band_centre_of_the_bonded_atoms_when_clean_eV": -0.72, "largest_move_of_a_slab_atom_Å": 0.23, "wavenumbers_cm-1": "97i 69 87 102 108 114 118 136 154 160 175 195 200 220 222 234 240 253 258 271 274 281 298 337 339 349 385 387 422 460 489 559 574 584 620 730 755 814 842 862 864 887 923 925 957 967 995 995 1009 1022 1030 1055 1065 1070 1083 1088 1095 1111 1119 1127 1165 1191 1206 1222 1247 1269 1311 1337 1357 1361 1377 1382 1398 1406 1408 1416 1421 1427 1429 1430 1440 1444 1445 1453 2763 2798 2834 2861 2868 2872 2881 2889 2910 2917 2923 2934 2934 2970 2977 2997 3003 3007 3020 3073 3100", "structure_Å": "Al1 0.00 0.00 1.79; C2 -0.64 5.73 3.33; H3 -0.82 6.67 3.87; H4 -0.13 5.04 4.02; H5 0.06 5.95 2.51; C6 -1.96 5.15 2.83; H7 -2.56 5.94 2.34; H8 -2.56 4.82 3.70; C9 -1.85 3.92 1.91; C10 -3.06 3.03 1.82; H11 -4.00 3.37 2.29; C12 -2.63 1.65 1.91; H13 -3.31 0.93 2.38; C14 -1.17 1.62 2.35; H15 -1.15 1.59 3.46; C16 -0.70 3.04 1.96; H17 0.18 3.43 2.45; C18 2.72 -0.81 2.82; H19 2.64 -1.76 2.26; H20 2.54 -1.01 3.89; H21 3.76 -0.47 2.71; N22 1.79 0.22 2.32; C23 2.17 1.46 3.03; H24 2.13 1.30 4.13; H25 1.50 2.28 2.77; H26 3.19 1.75 2.75; C27 0.12 -2.79 2.78; H28 0.26 -2.05 3.60; H29 1.09 -2.98 2.29; H30 -0.19 -3.74 3.25; N31 -0.90 -2.36 1.79; C32 -2.20 -2.37 2.50; H33 -2.34 -3.33 3.02; H34 -3.04 -2.24 1.79; H35 -2.27 -1.56 3.25; Al(s) -0.81 1.38 -0.18; Co(s) -0.82 -1.14 -0.05; Co(s) 1.57 0.52 0.00; Al(s) -3.17 4.68 -0.09; Co(s) -0.87 3.79 0.03; Co(s) -3.12 2.18 -0.04; Al(s) -0.78 -3.59 0.12"}}, "notes": ["Whatever has over nine atoms other than H is in a wider cell than the rest. Each energy is taken against its own cell's clean slab.", "No barrier was sought between the gas and its adsorbed state."], "doubts": ["Some of these results are doubtful; see the notes after them."], "notes_on_the_results": {"doubts": ["Al(N(CH3)2)2(EtCp)* has a ring that lies on the slab, and holds its Al by only one carbon, so it's well on the way to splitting.", "Al(N(CH3)2)(EtCp)* had the program's warning on its electronic state: unconfirmed nonmagnetic state.", "Al(N(CH3)2)(EtCp)* has a ring that lies on the slab, and holds its Al by only one carbon, so it's well on the way to splitting."]}, "run_times": ["a search for a fragment's poses with the learned potential PET-MAD (147 atoms): 1,707 s on 16 vCPUs (AMD EPYC).", "a search for a step's saddles with the learned potential PET-MAD (147 atoms): 931 s on 16 vCPUs (AMD EPYC).", "rev-vdW-DF2 search for a saddle and its ends in our DFT code, with the learned potential PET-MAD choosing the steps (147 atoms): 3,147 s on 16 vCPUs (Intel Xeon).", "rev-vdW-DF2 relaxation of a slab in our DFT code (112 atoms): 90 s on 16 vCPUs (AMD EPYC).", "rev-vdW-DF2 single point on a slab in our DFT code, with a search for lower electronic states, 3 runs (112 to 147 atoms): 39 to 1,144 s each on 16 vCPUs (AMD EPYC).", "r²SCAN+rVV10 single point on a slab in our DFT code, with a search for lower electronic states, 2 runs (112 to 147 atoms): 229 to 557 s each on 16 vCPUs (AMD EPYC, Intel Xeon).", "optB88-vdW single point on a slab in our DFT code, with a search for lower electronic states, 2 runs (112 to 147 atoms): 59 to 102 s each on 16 vCPUs (AMD EPYC).", "RPBE single point on a slab in our DFT code, with a search for lower electronic states, 2 runs (112 to 147 atoms): 37 to 49 s each on 16 vCPUs (AMD EPYC, Intel Xeon).", "searches for saddles and their ends with a learned potential, and not DFT (147 atoms): 37 s on one shared H100.", "rev-vdW-DF2 force constants of an adsorbate by finite differences in our DFT code, 6 runs (147 atoms): 985 to 2,159 s each on 16 vCPUs (AMD EPYC, Intel Xeon)."]}